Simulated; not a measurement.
{"material": "amorphous Sn₆₂Ga₂₀Hf₁₀Si₈ oxide", "family": "amorphous oxide semiconductors", "design": {"base": "Sn", "second": "Hf", "second_percent": 10, "third": "Si", "third_percent": 8, "fourth": "Ga", "fourth_percent": 20}, "nominal_atomic_percent": {"Ga": 6.9, "Hf": 3.45, "O": 65.52, "Si": 2.76, "Sn": 21.38}, "method": "One cell of this glass, which learned potentials quenched from the melt and DFT then relaxed. One cell's values scatter about the glass's. Springs kept the hot anions from pairing. So fast a quench leaves more disorder than a real glass has, and the composition may really crystallise or unmix. VASP then calculated the cells in r²SCAN+rVV10 at one k-point, without spin. A cell counts as relaxed if no force is over 0.15 eV/Å. A learned potential proposes how the ions follow a strain or a field, and directions in which it slides are pinned. That can leave one cell's modulus a fifth too high. The moduli are Voigt's averages, an upper bound. Neighbours are counted within 1.32 times the cation's usual distance to its three nearest anions, and their means are over the cations. The mean bond length averages each kind of bond's median. The formation energy is from the elements' crystals and molecules, whose runs had their own cutoff and k-meshes, with no correction. The electrons' responses are plain r²SCAN's. ε∞ is from our DFT code, by perturbation theory on a 3×3×3 mesh, with the cells as VASP had relaxed them. The ions' part of κ is VASP's, with Born charges from a finite field at one k-point. The spectrum is VASP's, of independent electrons on a 3×3×3 mesh, with the empty bands raised by HSE06's shift. Tauc's line is fitted where α is 30,000 to 200,000 per cm, and no gap is given where it ends well below the cells' lowest transitions. The index is at 633 nm, from our DFT code's ε∞, with that spectrum's dispersion.", "check_against_measurements": {"summary": "Against measurements on dense films and bulk glasses of oxides and oxynitrides, this method's mean error, and its root-mean-square error in a change, were: density 1% low and 5% (45 cases); Young's modulus 18% low and 21% (29 cases); index 1% high and 3% (34 cases); dielectric constant κ 3% low and 37% (76 cases); Tauc gap 13% low and 23% (31 cases, and 1 with no value). Over amorphous materials of all sorts, they were 1% high and 2% for 50 bond lengths, and 1% high and 13% for 53 coordination numbers. No formation energy or thermal conductivity was compared. Those cases had ε∞ from VASP's finite field at one k-point, so the index and κ with our DFT code's ε∞ haven't been compared with measurements.", "properties": {"density": {"bar": "met", "least_change_taken_as_resolved": "12%"}, "Young's modulus": {"bar": "missed, with an error in a change of 21% (23% among films), against a bar of 11% and 64% for predicting no change", "least_change_taken_as_resolved": "26%"}, "refractive index": {"bar": "missed, with an error in a change of 4.1% among films, against a bar of 3.5% and 19% for predicting no change", "least_change_taken_as_resolved": "7%"}, "dielectric constant κ": {"bar": "missed, with an error in a change of 37% (45% among films), against a bar of 15% and 90% for predicting no change", "least_change_taken_as_resolved": "57%"}, "mean bond length": {"bar": "missed, with an error in a change of 2.7% among films, against a bar of 2% and 22% for predicting no change", "least_change_taken_as_resolved": "4%"}, "mean coordination number": {"bar": "missed, with an error in a change of 13% (15% among films), against a bar of 10% and 69% for predicting no change", "least_change_taken_as_resolved": "17%"}}}, "atoms_in_the_cell": {"Ga": 6, "Hf": 4, "O": 65, "Si": 3, "Sn": 21}, "density_g_per_cm3": 6.423, "youngs_modulus_gpa": 121.59, "mean_coordination": 5.618, "mean_bond_length_angstrom": 2.038, "formation_energy_ev_per_atom": -2.107, "static_dielectric_constant": 15.238, "refractive_index": 2.049, "tauc_gap_ev": 2.811, "bulk_modulus_gpa": 117.856, "shear_modulus_gpa": 45.778, "electronic_dielectric_constant": 4.038, "hse06_gap_between_levels_at_gamma_ev": 2.621, "failures": [], "structure_from_the_learned_potential": {"cubic_cell_side_angstrom": 10.72, "positions_angstrom": {"Ga": [[5.02, 4.116, 8.397], [8.164, 9.001, 4.642], [8.119, 2.357, 0.371], [7.442, 0.955, 3.605], [1.334, 10.524, 7.246], [1.74, 4.511, 9.059]], "Hf": [[4.015, 1.73, 2.349], [9.09, 6.004, 4.142], [6.595, 7.255, 2.118], [6.51, 6.648, 6.058]], "O": [[4.693, 8.459, 9.993], [6.713, 10.266, 4.62], [9.121, 4.843, 9.739], [2.132, 2.961, 10.147], [2.132, 6.343, 6.902], [3.127, 3.922, 7.876], [7.123, 9.187, 1.295], [0.034, 9.492, 6.46], [0.002, 6.342, 2.741], [5.425, 5.299, 9.621], [7.571, 6.993, 0.181], [1.829, 7.683, 4.423], [2.955, 9.02, 2.399], [0.45, 1.832, 5.576], [0.268, 3.865, 8.187], [4.995, 3.104, 1.353], [2.585, 0.854, 1.083], [0.867, 1.087, 8.497], [4.965, 2.322, 8.859], [10.262, 7.279, 0.305], [2.232, 2.882, 2.688], [8.616, 0.511, 7.774], [6.092, 4.39, 3.385], [8.859, 3.255, 7.081], [3.358, 0.817, 4.17], [8.9, 10.411, 3.577], [1.765, 4.328, 4.902], [0.356, 4.185, 1.176], [1.792, 6.095, 9.82], [2.6, 6.172, 2.347], [9.935, 2.081, 10.604], [5.436, 4.769, 6.679], [4.012, 9.304, 5.739], [6.656, 0.221, 10.081], [5.562, 5.771, 1.422], [7.382, 1.132, 1.659], [7.664, 8.686, 9.046], [7.335, 7.34, 4.154], [8.062, 2.417, 4.534], [9.476, 10.278, 0.917], [8.3, 6.067, 2.301], [10.063, 4.141, 3.61], [2.128, 8.886, 7.937], [7.791, 2.489, 9.273], [5.65, 1.672, 3.772], [2.821, 1.017, 6.783], [10.248, 9.293, 9.277], [4.985, 0.074, 1.418], [5.3, 7.471, 7.598], [5.294, 8.362, 3.0], [0.253, 9.239, 2.793], [6.071, 1.899, 6.41], [4.584, 6.512, 5.062], [10.328, 7.147, 7.829], [1.768, 8.644, 0.24], [4.044, 3.341, 5.147], [10.155, 5.358, 5.918], [10.687, 1.248, 2.454], [7.62, 5.049, 5.332], [7.575, 6.153, 7.78], [3.468, 10.661, 9.372], [9.738, 7.755, 4.859], [5.52, 10.431, 7.433], [7.566, 3.901, 1.156], [7.735, 8.489, 6.378]], "Si": [[10.078, 10.469, 2.4], [6.043, 4.273, 1.78], [6.529, 10.648, 0.898]], "Sn": [[9.805, 2.134, 8.56], [0.969, 2.187, 1.004], [0.664, 7.414, 6.012], [6.345, 7.004, 9.304], [1.312, 4.762, 2.928], [6.63, 1.155, 8.303], [9.379, 5.221, 7.819], [3.741, 8.117, 4.101], [2.979, 1.784, 8.728], [0.924, 7.778, 9.369], [6.243, 3.413, 5.063], [2.296, 2.284, 5.018], [3.39, 5.117, 5.977], [9.047, 9.227, 7.655], [4.175, 9.08, 8.066], [9.44, 5.445, 0.817], [5.037, 0.326, 5.442], [9.766, 3.193, 5.292], [3.443, 9.711, 0.517], [8.8, 8.695, 10.717], [1.346, 7.775, 2.145]]}}, "structure_relaxed_by_dft": {"cubic_cell_side_angstrom": 10.708, "positions_angstrom": {"Ga": [[5.027, 4.1, 8.387], [8.151, 9.001, 4.651], [8.102, 2.329, 0.354], [7.422, 0.952, 3.6], [1.338, 10.511, 7.223], [1.74, 4.511, 9.053]], "Hf": [[4.016, 1.729, 2.338], [9.088, 6.01, 4.142], [6.589, 7.247, 2.13], [6.492, 6.651, 6.058]], "O": [[4.694, 8.454, 9.998], [6.689, 10.257, 4.632], [9.102, 4.807, 9.677], [2.128, 2.959, 10.138], [2.131, 6.332, 6.896], [3.127, 3.908, 7.86], [7.117, 9.167, 1.299], [0.032, 9.473, 6.457], [0.025, 6.367, 2.834], [5.436, 5.277, 9.622], [7.578, 6.96, 0.189], [1.837, 7.69, 4.439], [2.96, 9.013, 2.403], [0.458, 1.803, 5.548], [0.274, 3.864, 8.159], [5.018, 3.083, 1.331], [2.571, 0.85, 1.076], [0.872, 1.1, 8.462], [4.96, 2.303, 8.857], [10.242, 7.234, 0.32], [2.233, 2.892, 2.665], [8.613, 0.508, 7.758], [6.1, 4.387, 3.37], [8.856, 3.25, 7.047], [3.344, 0.804, 4.15], [8.89, 10.406, 3.584], [1.756, 4.32, 4.892], [0.315, 4.198, 1.164], [1.824, 6.101, 9.806], [2.592, 6.158, 2.331], [9.925, 2.057, 10.58], [5.435, 4.762, 6.667], [4.002, 9.299, 5.751], [6.692, 0.229, 10.072], [5.546, 5.775, 1.414], [7.376, 1.129, 1.664], [7.658, 8.667, 9.053], [7.32, 7.329, 4.156], [8.045, 2.411, 4.528], [9.477, 10.257, 0.934], [8.301, 6.07, 2.304], [10.041, 4.127, 3.595], [2.123, 8.865, 7.932], [7.776, 2.501, 9.243], [5.629, 1.677, 3.758], [2.838, 1.017, 6.76], [10.237, 9.287, 9.285], [4.978, 0.077, 1.407], [5.281, 7.451, 7.598], [5.293, 8.372, 3.005], [0.283, 9.256, 2.819], [6.059, 1.902, 6.404], [4.575, 6.506, 5.06], [10.309, 7.141, 7.832], [1.752, 8.633, 0.252], [4.042, 3.339, 5.125], [10.173, 5.378, 5.898], [10.662, 1.276, 2.464], [7.618, 5.046, 5.334], [7.557, 6.147, 7.773], [3.458, 10.648, 9.357], [9.709, 7.766, 4.874], [5.524, 10.409, 7.436], [7.573, 3.905, 1.133], [7.706, 8.482, 6.389]], "Si": [[10.08, 10.471, 2.418], [6.038, 4.275, 1.762], [6.526, 10.632, 0.898]], "Sn": [[9.798, 2.145, 8.54], [0.961, 2.195, 1.0], [0.658, 7.399, 6.01], [6.336, 6.99, 9.305], [1.291, 4.765, 2.915], [6.628, 1.15, 8.283], [9.362, 5.217, 7.773], [3.742, 8.125, 4.108], [2.973, 1.783, 8.713], [0.919, 7.764, 9.37], [6.242, 3.419, 5.058], [2.296, 2.282, 4.991], [3.38, 5.105, 5.972], [9.036, 9.211, 7.658], [4.169, 9.066, 8.061], [9.344, 5.408, 0.771], [5.016, 0.337, 5.451], [9.757, 3.163, 5.261], [3.428, 9.7, 0.518], [8.8, 8.678, 0.01], [1.349, 7.77, 2.163]]}}, "run_times": ["r²SCAN response to a field in our DFT code, 4 runs (99 to 104 atoms): 30 to 42 s each on one H100."]}